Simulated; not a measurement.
{"formula": "ThWO4(TeO3)", "space_group": "P2_1/c", "property": "phonon spectrum", "method": {"name": "harmonic phonons by finite displacements in r²SCAN", "program": "The DFT code for the forces and phonopy 4.13 for the dynamical matrices, with our own scripts for the force constants, their interpolation and the sums", "known_error": "In our tests of r²SCAN on insulators without moments, the highest optical frequency at Γ, without any longitudinal shift, was typically 1.3% from the measured one (91 crystals) and the entropy at 298 K 1.2% (62), with nine in ten within about 6 and 4%, but one soft polar mode was 30% too low. Those tests had phonopy's usual interpolation, and not this one, which hasn't been tested against measurement. It's least sure for the softest sound waves, which it can make too stiff or too soft, and so for the displacements, above all in layers, chains or molecules."}, "notes": ["The force constants are from frozen waves at 8 distinct wavevectors, on a superlattice that is at least 8 Å across. One further wave was calculated apart, and the interpolation doesn't use it.", "The LO–TO splitting is from Born charges and ε∞ found by perturbation theory with r²SCAN.", "The optical frequencies at Γ are without the shift of the longitudinal modes.", "On a superlattice under 10 Å across the displacements may be off by 5% or more, since it has few of the long waves on which they rest.", "The sums over the modes are given whether or not the crystal survives to each temperature, and leave out anharmonicity and thermal expansion.", "An instability between the calculated wavevectors could be missed, as could a weak one to a uniform strain.", "The Debye temperature is that of a Debye spectrum with the same mean frequency, and can lie far from the usual one, which rests on the sound waves.", "Wavevectors q are in the reciprocal axes of the conventional cell.", "The vibrations are calculated without spin–orbit coupling, which can shift them with such heavy atoms.", "The remaining notes are on the crystal's structure and ground state.", "In a wide-gap oxide of Ti, V, Nb, Ta, Mo or W, the gap in r²SCAN is typically 0 to 15% below the measured edge of absorption, by our tests."], "structure": {"cell": {"a": 4.129, "b": 8.567, "c": 15.392, "beta": 92.88}, "sites": [["Th", "4e", 0.0037, 0.1373, 0.2752], ["W", "4e", 0.1046, 0.151, 0.5548], ["Te", "4e", 0.4167, 0.575, 0.6074], ["O", "4e", 0.003, 0.0868, 0.4357], ["O", "4e", 0.0078, 0.096, 0.848], ["O", "4e", 0.0281, 0.1477, 0.0405], ["O", "4e", 0.0374, 0.1366, 0.6758], ["O", "4e", 0.4726, 0.6458, 0.9449], ["O", "4e", 0.4909, 0.7333, 0.1688], ["O", "4e", 0.4934, 0.0699, 0.1991]], "relaxed_in": "r²SCAN", "starting_structure": "a measured one from the Crystallography Open Database"}, "values": {"has_imaginary_modes": false, "highest_frequency_cm-1": 992, "optical_frequencies_at_gamma_cm-1": [36, 42, 51, 60, 62, 63, 65, 72, 81, 83, 85, 85, 94, 95, 96, 103, 105, 109, 114, 115, 117, 125, 128, 128, 133, 141, 147, 159, 164, 168, 178, 178, 190, 196, 197, 206, 206, 208, 208, 218, 229, 229, 232, 244, 246, 246, 254, 258, 261, 280, 282, 289, 294, 295, 300, 308, 311, 319, 321, 323, 325, 328, 334, 336, 337, 342, 344, 347, 348, 351, 353, 353, 362, 385, 396, 408, 421, 423, 427, 444, 446, 452, 452, 454, 462, 475, 494, 528, 528, 566, 597, 599, 611, 627, 628, 642, 643, 648, 665, 675, 691, 693, 706, 708, 746, 749, 767, 780, 781, 821, 822, 839, 840, 891, 891, 917, 918], "highest_longitudinal_frequency_at_gamma_cm-1": 919, "frequencies_at_zone_boundary_cm-1": {"q = (0, 0, 1/2)": [22, 22, 28, 28, 47, 47, 57, 57, 60, 60, 80, 80, 83, 83, 88, 88, 96, 96, 105, 105, 111, 111, 123, 123, 127, 127, 137, 137, 152, 152, 164, 164, 175, 175, 187, 187, 197, 197, 203, 203, 213, 213, 223, 223, 232, 232, 245, 245, 250, 250, 265, 265, 282, 282, 293, 293, 295, 295, 316, 316, 320, 320, 323, 323, 335, 335, 335, 335, 344, 344, 348, 348, 354, 354, 359, 359, 388, 388, 425, 425, 434, 434, 446, 446, 453, 453, 457, 457, 485, 485, 528, 528, 598, 598, 610, 610, 634, 634, 647, 647, 662, 662, 684, 684, 707, 707, 742, 742, 768, 768, 780, 780, 822, 822, 840, 840, 891, 891, 917, 917], "q = (1/2, 0, 0)": [38, 52, 62, 63, 69, 72, 73, 80, 84, 92, 96, 99, 102, 103, 106, 107, 114, 114, 117, 119, 119, 119, 121, 123, 132, 134, 136, 141, 142, 147, 148, 150, 150, 152, 162, 164, 164, 169, 177, 178, 190, 202, 202, 205, 208, 214, 219, 220, 221, 226, 229, 230, 233, 234, 237, 249, 268, 271, 277, 286, 293, 306, 324, 329, 332, 339, 342, 343, 357, 370, 372, 374, 375, 376, 384, 397, 400, 403, 410, 416, 422, 428, 457, 459, 470, 473, 507, 510, 519, 533, 535, 538, 573, 575, 600, 607, 625, 628, 633, 647, 657, 659, 677, 686, 686, 689, 704, 709, 737, 752, 756, 770, 843, 844, 860, 861, 975, 976, 991, 992], "q = (0, 1/2, 1/2)": [42, 42, 44, 44, 45, 45, 60, 60, 61, 61, 71, 71, 81, 81, 83, 83, 84, 84, 112, 112, 115, 115, 119, 119, 121, 121, 138, 138, 141, 141, 157, 157, 182, 182, 183, 183, 200, 200, 202, 202, 214, 214, 218, 218, 225, 225, 248, 248, 252, 252, 253, 253, 281, 281, 290, 290, 297, 297, 313, 313, 317, 317, 324, 324, 335, 335, 336, 336, 339, 339, 350, 350, 359, 359, 368, 368, 403, 403, 408, 408, 426, 426, 432, 432, 460, 460, 474, 474, 480, 480, 528, 528, 585, 585, 621, 621, 634, 634, 638, 638, 670, 670, 674, 674, 696, 696, 738, 738, 769, 769, 779, 779, 836, 836, 838, 838, 907, 907, 917, 917], "q = (0, 1/2, 0)": [42, 42, 44, 44, 51, 51, 57, 57, 63, 63, 69, 69, 75, 75, 82, 82, 88, 88, 115, 115, 115, 115, 119, 119, 123, 123, 138, 138, 141, 141, 157, 157, 180, 180, 184, 184, 199, 199, 203, 203, 211, 211, 220, 220, 225, 225, 249, 249, 251, 251, 253, 253, 281, 281, 290, 290, 297, 297, 310, 310, 320, 320, 325, 325, 334, 334, 336, 336, 339, 339, 351, 351, 358, 358, 367, 367, 394, 394, 417, 417, 426, 426, 432, 432, 462, 462, 466, 466, 491, 491, 527, 527, 581, 581, 619, 619, 633, 633, 640, 640, 668, 668, 675, 675, 694, 694, 739, 739, 768, 768, 780, 780, 836, 836, 839, 839, 907, 907, 918, 918], "q = (1/2, 1/2, 1/2)": [43, 43, 61, 61, 69, 69, 71, 71, 88, 88, 88, 88, 105, 105, 108, 108, 114, 114, 120, 120, 121, 121, 130, 130, 137, 137, 140, 140, 143, 143, 146, 146, 147, 147, 164, 164, 165, 165, 187, 187, 190, 190, 202, 202, 209, 209, 221, 221, 221, 221, 223, 223, 232, 232, 244, 244, 274, 274, 284, 284, 295, 295, 318, 318, 340, 340, 342, 342, 369, 369, 372, 372, 377, 377, 385, 385, 405, 405, 412, 412, 425, 425, 463, 463, 467, 467, 516, 516, 519, 519, 536, 536, 576, 576, 600, 600, 633, 633, 648, 648, 666, 666, 666, 666, 695, 695, 698, 698, 750, 750, 762, 762, 838, 838, 865, 865, 976, 976, 991, 991], "q = (1/2, 1/2, 0)": [44, 44, 60, 60, 68, 68, 72, 72, 88, 88, 88, 88, 103, 103, 109, 109, 115, 115, 120, 120, 124, 124, 132, 132, 133, 133, 139, 139, 141, 141, 145, 145, 154, 154, 159, 159, 169, 169, 183, 183, 195, 195, 199, 199, 211, 211, 215, 215, 223, 223, 227, 227, 231, 231, 245, 245, 272, 272, 286, 286, 294, 294, 318, 318, 337, 337, 345, 345, 368, 368, 373, 373, 376, 376, 385, 385, 404, 404, 412, 412, 425, 425, 463, 463, 465, 465, 514, 514, 521, 521, 539, 539, 576, 576, 605, 605, 616, 616, 660, 660, 666, 666, 669, 669, 686, 686, 702, 702, 750, 750, 762, 762, 838, 838, 865, 865, 976, 976, 991, 991], "q = (1/2, 0, 1/2)": [45, 45, 63, 63, 68, 68, 81, 81, 89, 89, 94, 94, 103, 103, 106, 106, 108, 108, 118, 118, 122, 122, 124, 124, 136, 136, 139, 139, 143, 143, 148, 148, 150, 150, 161, 161, 167, 167, 179, 179, 198, 198, 201, 201, 214, 214, 220, 220, 224, 224, 229, 229, 232, 232, 244, 244, 270, 270, 278, 278, 302, 302, 324, 324, 339, 339, 341, 341, 363, 363, 372, 372, 375, 375, 393, 393, 401, 401, 412, 412, 425, 425, 457, 457, 472, 472, 506, 506, 526, 526, 542, 542, 573, 573, 604, 604, 620, 620, 648, 648, 657, 657, 680, 680, 686, 686, 707, 707, 742, 742, 766, 766, 843, 843, 861, 861, 976, 976, 992, 992]}, "dispersion_cm-1": {"(ζ, 0, 0)": {"ζ = 0": [0, 0, 0, 36, 42, 51, 60, 63, 64, 71, 72, 82, 83, 85, 85, 94, 95, "…", 864, 891, 917, 918, 919], "ζ = 1/4*": [38, 44, 49, 60, 70, 70, 72, 76, 76, 79, 80, 86, 93, 95, 98, "…", 872, 935, 936, 955, 962], "ζ = 1/2": [38, 52, 62, 63, 69, 72, 73, 80, 84, 92, 96, 99, 102, 103, 106, "…", 861, 975, 976, 991, 992]}, "(0, ζ, 0)": {"ζ = 0": [0, 0, 0, 36, 42, 51, 62, 62, 63, 65, 72, 81, 83, 85, 93, 94, 96, "…", 840, 891, 913, 917, 918], "ζ = 1/4*": [24, 25, 38, 45, 46, 50, 56, 57, 64, 64, 71, 78, 80, 82, 86, "…", 839, 897, 911, 918, 918], "ζ = 1/2": [42, 42, 44, 44, 51, 51, 57, 57, 63, 63, 69, 69, 75, 75, 82, 82, 88, 88, 115, 115, 115, 115, 119, 119, 123, 123, 138, 138, 141, 141, "…", 779, 779, 836, 836, 839, 839, 907, 907, 918, 918]}, "(0, 0, ζ)": {"ζ = 0": [0, 0, 0, 36, 42, 51, 60, 63, 63, 67, 72, 83, 83, 85, 85, 94, 95, 96, "…", 840, 891, 891, 917, 918], "ζ = 1/4*": [11, 14, 25, 32, 39, 54, 57, 58, 63, 67, 73, 82, 84, 84, 85, "…", 840, 891, 891, 917, 918], "ζ = 1/2": [22, 22, 28, 28, 47, 47, 57, 57, 60, 60, 80, 80, 83, 83, 88, 88, 95, 95, 105, 105, 111, 111, 123, 123, 127, 127, 137, 137, 152, 152, "…", 780, 780, 822, 822, 839, 839, 891, 891, 917, 917]}}, "density_of_states": {"bin_width_cm-1": 50, "percent_of_modes": [2, 11, 13, 9, 10, 6, 7, 8, 5, 4, 4, 2, 5, 5, 3, 2, 2, 2, 2, 2]}, "mean_frequency_cm-1": 359, "mean_frequency_by_element_cm-1": {"Th": 116, "W": 196, "Te": 186, "O": 442}, "debye_temperature_of_the_mean_frequency_K": 689, "widest_gap_cm-1": 36, "branch_groups": [{"branches": 92, "range_cm-1": [0, 542], "kinetic_energy_percent": {"O": 63, "Th": 13, "Te": 12, "W": 12}}, {"branches": 20, "range_cm-1": [566, 785], "kinetic_energy_percent": {"O": 94}}, {"branches": 4, "range_cm-1": [821, 877], "kinetic_energy_percent": {"O": 91}}, {"branches": 4, "range_cm-1": [891, 992], "kinetic_energy_percent": {"O": 96}}], "zero_point_energy_meV_per_atom": 66.8, "vibrational_free_energy_meV_per_atom": {"50 K": 66, "100 K": 64, "200 K": 53, "298 K": 34, "600 K": -59, "1000 K": -239}, "vibrational_entropy_J_per_K_mol_atoms": {"50 K": 2.1, "100 K": 6.6, "200 K": 15.0, "298 K": 21.9, "600 K": 36.7, "1000 K": 48.8}, "isochoric_heat_capacity_J_per_K_mol_atoms": {"50 K": 4.0, "100 K": 9.0, "200 K": 15.4, "298 K": 18.9, "600 K": 22.9, "1000 K": 24.2}, "isochoric_specific_heat_at_298_K_J_per_g_K": 0.289, "mean_on_site_force_constant_N_per_m": {"Th": 244, "W": 815, "Te": 427, "O": 236}, "rms_displacement_along_one_axis_at_298_K_Å": {"Th": 0.073, "W": 0.068, "Te": 0.077, "O": 0.098}, "rms_displacement_along_one_axis_at_0_K_Å": {"Th": 0.029, "W": 0.029, "Te": 0.033, "O": 0.059}, "rms_displacement_by_axis_at_298_K_Å": {"Th": {"a": 0.06, "b": 0.075, "c": 0.081}, "W": {"a": 0.076, "b": 0.065, "c": 0.063}, "Te": {"a": 0.088, "b": 0.073, "c": 0.066}, "O": {"a": 0.099, "b": 0.096, "c": 0.099}}}, "ground_state": {"method": "r²SCAN", "program": "dft", "energy_above_hull_meV_per_atom": 0, "magnetic_order": "none"}, "notes_on_the_results": {"notes": ["For the interpolation, each force constant, apart from the dipoles' part, which is summed by Ewald's method, is shared among its pair's periodic images, with weights that fall as the seventh power of their distance, and the shares are then adjusted to meet Born and Huang's conditions of rotational invariance and zero stress. That leaves the modes at the superlattice's own wavevectors as they were calculated.", "Calculated apart, the lowest mode is 21 cm⁻¹ at q = (1/8, 0, 0), where the interpolation gives 21.", "The zone's boundary is listed only where a wave doubles the cell. The softest mode there has 39% of its kinetic energy on Th, 23% on W, 23% on Te and 16% on O, and moves the atoms mostly along a.", "The dispersion's lines are in the reciprocal axes of the conventional cell, and run from Γ up to the wave that doubles the primitive cell. A point with * is interpolated, which is least sure for the lowest branches, and can make a real mode imaginary, or an imaginary one real. At ζ = 0 the longitudinal modes have their shift for that direction. On a superlattice under 10 Å across, a low mode with * can be off by half or more, as one was in our test of HfVGe. Only the lowest and the highest modes are listed, and … stands for the rest."]}, "run_times": {"this_property": ["r²SCAN single point, 302 runs: from 9 s (40 atoms, 32 k-points) to 11 min (320 atoms, 4 k-points) on 16 vCPUs, summing to 5.8 h.", "r²SCAN DFPT permittivity and Born charges with their ground state (40 atoms, 16 k-points, further k-points of its own for the field's response): 80 s on 16 vCPUs (Intel Xeon).", "phonopy, phonon spectrum and thermal properties from given force constants (40 atoms): 41 s on 4 vCPUs (Intel Xeon).", "phonopy, phonon spectrum and thermal properties from given force constants (40 atoms): 2.3 min on 1 vCPU (Intel Xeon).", "phonopy, phonon density of states from given force constants (40 atoms): 29 s on 1 vCPU (Intel Xeon).", "phonopy, phonon dispersion from given force constants (40 atoms): 3 s on 1 vCPU (Intel Xeon).", "Together these used 93 vCPU-hours."]}}